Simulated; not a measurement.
{"formula": "PtPb", "space_group": "P6_3/mmc", "property": "relaxed structure and ground state", "method": {"name": "BLYP", "program": "dft", "in_general": "The crystal is relaxed with density functional theory in a plane-wave PAW code, using BLYP, a GGA functional, with spin. DFT starts from a learned potential's guess (PET-MAD or PET-OMat) where that lies near the starting structure, and from the starting structure too where the guess goes far. A few collinear magnetic orders are tried wherever a moment survives, and the relaxation keeps the starting symmetry unless such an order lowers it. All this is at 0 K, for perfectly ordered crystals, without zero-point energy, spin–orbit coupling, a Hubbard U or long-range dispersion forces."}, "structure": {"cell": {"a": 4.522, "c": 5.679}, "sites": [["Pt", "2a", 0, 0, 0], ["Pb", "2c", "1/3", "2/3", 0.25]], "relaxed_in": "BLYP", "starting_structure": "a calculated one from the Materials Project", "before_relaxation": {"space_group": "P6_3/mmc", "cell": {"a": 4.327, "c": 5.525}, "sites": [["Pt", "2a", 0, 0, 0], ["Pb", "2c", "1/3", "2/3", 0.25]]}}, "values": {"volume_Å3_per_atom": 25.14, "density_g_per_cm3": 13.29, "formation_energy_eV_per_atom": -0.321, "band_gap_eV": 0.0, "magnetic_order": "none"}, "notes_on_the_results": {"notes": ["Relaxed PtPb: space group P6_3/mmc, 4 atoms in the primitive cell, 25.14 Å³ per atom, 13.29 g/cm³", "Neighbours: Pt has 2 Pt at 2.84 Å and 6 Pb at 2.97 Å. Pb has 6 Pt at 2.97 Å. The shortest Pb–Pb distance is 3.86 Å.", "Formation energy: −0.321 eV per atom, from fcc Pt (space group Fm-3m) and fcc Pb (space group Fm-3m).", "Magnetism: no moments. No lower state came from starting with parallel or opposed spins.", "Band gap (BLYP): none, so it is a metal. The density of states at the Fermi level, averaged over about 0.1 eV, is 0.53 per eV per atom."]}, "run_times": {"this_calculation": ["BLYP single point, 9 runs: from 4 s (4 atoms, 108 k-points, spin-polarised) to 9 s (8 atoms, 192 k-points, spin-polarised, light settings) on 4 vCPUs (AMD EPYC), summing to 52 s.", "BLYP relaxation, 2 runs (4 atoms): 11 s (567 k-points, 6 steps) and 13 s (2,700 k-points, 4 steps) on 4 vCPUs (AMD EPYC).", "BLYP single point with band energies (4 atoms, 567 k-points, bands at 201 k-points): 7 s on 4 vCPUs (AMD EPYC).", "Together these used 5.5 vCPU-minutes."]}}